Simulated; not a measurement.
{"formula": "TiV2Pt", "space_group": "Ama2", "property": "altermagnetism and spin splitting", "method": {"name": "r²SCAN", "program": "dft", "known_error": "Its classing of a given order agreed with a second analysis for all 137 antiferromagnets in our tests, so it is as sure as the calculated order and structure."}, "notes": ["In the calculated order, spins are parallel out to 2.96 Å, and opposed in all of the V2–V2 pairs at 4.56 Å and in none at 4.84 Å. An element's sites are numbered as they come in the structure. The real crystal's pattern can be another.", "The values leave out spin–orbit coupling."], "caution": "Some of these results are doubtful; see the notes after them.", "values": {"is_altermagnet": false, "largest_spin_moment_within_a_sphere_μB": 0.66, "best_other_order_less_best_altermagnet_meV_per_magnetic_atom": -3.7}, "structure": {"cell": {"a": 4.842, "b": 6.9, "c": 6.892}, "sites": [["Ti", "4b", 0.25, 0.127, 0], ["V", "4a", 0, 0, 0.3777], ["V", "4b", 0.25, 0.3764, 0.2485], ["Pt", "4b", 0.25, 0.2508, 0.6252]], "relaxed_in": "r²SCAN", "starting_structure": "a calculated one from the Open Quantum Materials Database"}, "ground_state": {"method": "r²SCAN", "program": "dft", "energy_above_hull_meV_per_atom": 7, "magnetic_order": "antiferromagnetic", "kind_of_order_is_decided_in_this_method": false}, "notes_on_the_results": {"notes": ["It isn't an altermagnet, since a translation takes one spin's atoms to the other's, which makes the two spins' bands the same at every k-point. Of the orders that were searched, the best altermagnet lies within 4 meV per magnetic atom of it, which is too close to rank. That compares the best order of each sort on the structure and k-points of the search's rougher runs, and so leaves out what each gains by relaxing.", "The remaining notes are on the crystal's structure and ground state.", "The magnetic order is undecided, since the lowest states are too close to rank with confidence. DFT often gives a metal weak moments that the real one lacks, so this one's may not be real."]}}